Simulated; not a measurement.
{"formula": "BaMnO(BO3)", "space_group": "Pnma", "property": "effective masses", "method": {"name": "r²SCAN+U without spin–orbit coupling or phonons, as the bare bands' conductivity masses, averaged over each edge's carriers at 300 K", "program": "The DFT code and BoltzTraP2 26.3.1"}, "notes": ["A carrier's mass is the harmonic mean over directions.", "The distance to the next band is the least at one k-point, among the states within 0.1 eV of the edge.", "A density-of-states mass is that of one band with both spins which would hold as many carriers.", "The moments are held in their order, which a real crystal may have lost at 300 K. Another order, even of nearly the same energy, can halve or double a heavy mass.", "These masses can depend strongly on the U, and with the same U two codes differed by a quarter in one of our tests. Real carriers in such a crystal may hop as small polarons, which are left out.", "The remaining notes are on the crystal's structure and ground state.", "In our tests on oxides, the gap in r²SCAN with a U missed measured ones by 0.5 eV on average, and was about as often too wide as too narrow.", "r²SCAN+U can choose the wrong magnetic order, or give one to a crystal that really has none."], "caution": "Some of these results are doubtful; see the notes after them.", "structure": {"cell": {"a": 6.45, "b": 6.137, "c": 9.028}, "sites": [["Ba", "4c", 0.0111, 0.25, 0.3693], ["Mn", "4a", 0, 0, 0], ["B", "4c", 0.2876, 0.25, 0.7414], ["O", "4c", 0.2477, 0.25, 0.8909], ["O", "4c", 0.406, 0.25, 0.4035], ["O", "8d", 0.1924, 0.5532, 0.1666]], "relaxed_in": "r²SCAN+U (U = 1.7 eV on Mn)", "starting_structure": "a guess, made by putting other elements into another crystal's structure, and relaxing or resizing it with learned potentials"}, "values": {"electron_mass_mₑ": 5.7, "electron_masses_by_direction_mₑ": {"along c": 4.5, "along b": 6.3, "along a": 6.7}, "electron_density_of_states_mass_mₑ": 3.1, "effective_density_of_conduction_states_at_300_K_per_cm3": 1.4e+20, "conduction_bottom_at": "Γ", "distance_to_the_next_conduction_band_of_its_spin_eV": 0.03, "distance_to_the_conduction_bottom_of_the_other_spin_eV": 1.29, "hole_mass_mₑ": 1.7, "hole_masses_by_direction_mₑ": {"along b": 1.3, "along c": 1.4, "along a": 4.0}, "hole_density_of_states_mass_mₑ": 1.2, "effective_density_of_valence_states_at_300_K_per_cm3": 3.2e+19, "valence_top_at": "Γ", "distance_to_the_next_valence_band_of_its_spin_eV": 0.33, "distance_to_the_valence_top_of_the_other_spin_eV": 1.11}, "ground_state": {"method": "r²SCAN+U", "program": "dft", "energy_above_hull_meV_per_atom": 0, "magnetic_order": "ferromagnetic", "kind_of_order_is_decided_in_this_method": false}, "notes_on_the_results": {"notes": ["The gap of these bands, 1.98 eV, is well under HSE06's, 3.43, but HSE06 can overstate the gaps of such compounds, so either may be the nearer.", "The remaining notes are on the crystal's structure and ground state.", "The magnetic order is undecided, since the lowest states are too close to rank with confidence.", "The gap depends on the order: in r²SCAN+U and on the same k-points, another state, with opposed spins and no net moment, has a gap that is 0.19 eV wider."], "on_the_method": {"known_error": "We have no test on magnets or on bands as narrow as its electrons', whose masses depend strongly on the functional and the U, and whose real carriers often hop as small polarons."}}, "run_times": {"this_property": ["r²SCAN+U single point with band energies, 5 runs (28 atoms, 96 k-points, spin-polarised): from 35 s (bands at 36 k-points) to 82 s (bands at 320 k-points) on 16 vCPUs (AMD EPYC), summing to 5.7 min.", "BoltzTraP2, band interpolation and Boltzmann transport (28 atoms, 6 bands, 409 irreducible k-points): 4 s on 4 vCPUs (AMD EPYC).", "Together these used 91 vCPU-minutes."]}}